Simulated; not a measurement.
{"formula": "IrVO5", "space_group": "C2/c", "property": "electronic permittivity and Born charges", "method": {"name": "HSE06 perturbation theory, with the ions held, on the structure from r²SCAN, in its magnetic order", "program": "dft", "known_error": "In our tests of HSE06 on 15 magnetic insulators, beside four in which it gave no value or didn't finish, the electronic permittivity was typically 6% from the measured one, and no crystal's mean error was much over 10%, except in two compounds of Eu, whose values were 20 and 51% too high, but no tested crystal had a moment on a 4d or 5d metal."}, "notes": ["HSE06, or a U, can also open a gap in a crystal that is really a metal, and an insulator's response then doesn't apply to it.", "The structure's stability wasn't tested in HSE06.", "The remaining notes are on the crystal's structure and ground state.", "Without a U, r²SCAN can turn an insulating oxide or halide with moments into a metal.", "r²SCAN can give a metal moments that are too large, or that the real one lacks, and can choose the wrong order."], "caution": "Some of these results are doubtful; see the notes after them.", "structure": {"cell": {"a": 7.637, "b": 7.628, "c": 7.215, "beta": 119.27}, "sites": [["Ir", "4a", 0, 0, 0], ["V", "4e", 0, 0.3844, 0.25], ["O", "4e", 0, 0.9535, 0.25], ["O", "8f", 0.0161, 0.2506, 0.4469], ["O", "8f", 0.2065, 0.4809, 0.844]], "relaxed_in": "r²SCAN", "starting_structure": "a calculated one from the Alexandria database"}, "values": {"electronic_permittivity": null, "refractive_index": null, "principal_refractive_indices": null, "birefringence": null, "reflectance_below_the_gap": null, "electronic_polarisability_Å3_per_formula_unit": null, "electronic_permittivity_tensor": null, "born_charges_e": null}, "ground_state": {"method": "r²SCAN", "program": "dft", "energy_above_hull_meV_per_atom": 64, "magnetic_order": "antiferromagnetic"}, "notes_on_the_results": {"notes": ["The numbers that follow are only as calculated, and are too unsure to count as results. The response to a field didn't converge with the k-points of our usual mesh, nor with those of a finer one.", "Electronic permittivity ε∞, with the ions held: 5.58 along b, and from 6.79 to 31.67 in the plane of a and c, with a mean of 14.68. Well below the gap and above the vibrations, the mean gives a refractive index of 3.831, and the birefringence is 3.265.", "Born charges in e, as means over directions: Ir +11.84 (principal values +3.85, +6.87 and +24.80), V +5.32 (principal values +3.69, +6.01 and +6.26), O1 −7.03 (principal values −19.16, −1.04 and −0.89), O2 −2.25 (principal values −4.95, −1.41 and −0.38), O3 −2.82 (principal values −6.44, −1.60 and −0.42).", "The crystal has no gap in r²SCAN, and a separate run found one of 1.26 eV in HSE06. In our tests on eight semiconductors of Ru or Ir, HSE06's gaps were 0.3 eV wider than measured on average, and r²SCAN's were the nearer in six. That gap is without spin–orbit coupling, which could narrow or close it.", "Where the gap without exact exchange is narrow or closed, as it is here, HSE06's electronic permittivity can be far off.", "The remaining notes are on the crystal's structure and ground state.", "The moments vanish in a run with spin–orbit coupling, so the magnetic order that is given may exist only without it."]}, "run_times": {"this_property": ["HSE06 single point (14 atoms, 45 k-points, spin-polarised): 62 s on 16 vCPUs (AMD EPYC).", "HSE06 DFPT permittivity and Born charges with their ground state, 2 runs (14 atoms, spin-polarised): 37 min (45 k-points) and 2.5 h (180 k-points) on 32 vCPUs (AMD EPYC).", "PBEsol+U single point, 12 runs (14 atoms, spin-polarised): from 11 s (32 k-points, light settings) to 23 s (45 k-points) on 4 vCPUs (AMD EPYC), summing to 3.4 min.", "PBEsol+U single point, 2 runs (14 atoms, spin-polarised): 16 s (200 k-points) and 31 s (512 k-points) on 16 vCPUs (AMD EPYC).", "PBEsol+U search for the lowest filling of the orbitals, 2 runs (14 atoms, 18 k-points, spin-polarised, light settings): 7 to 13 s each on 4 vCPUs (AMD EPYC).", "PBEsol+U single point with band energies, 2 runs (14 atoms, 512 k-points, spin-polarised): 34 s (bands at 51 k-points) and 52 s (bands at 580 k-points) on 16 vCPUs (AMD EPYC).", "Together these used 100 vCPU-hours."]}}